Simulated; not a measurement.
{"formula": "MgB", "space_group": "R-3m", "property": "shifts of the vibrations at Γ with pressure", "method": {"name": "harmonic modes at Γ, from force constants by displacements in r²SCAN+rVV10, in cells with 2% less and more volume, with the shape and atoms relaxed", "program": "The DFT code, with our own scripts for the modes and their slopes", "known_error": "In our only test on a metal, Sb, the slope was nearly twice the measured one, while in 14 insulators without moments, half of 62 measured slopes, all under 10 cm⁻¹ per GPa, were met within 0.4."}, "notes": ["A Grüneisen parameter is −d ln ν/d ln V, and a slope is that times the frequency over the bulk modulus, both at zero pressure and 0 K.", "In our tests on 20 non-magnetic metals in r²SCAN, 1.5 times the k-points along each axis changed the highest line's Grüneisen parameter by 3% or less in 18, and by 10 and 14% in the other two.", "In our tests, two codes' Grüneisen parameters differed by up to 0.15 for lines above 170 cm⁻¹, and mostly by up to 0.4 for those from 90 to 150, and none under 90 was compared.", "The k-points can move a metal's low modes far: in our tests a denser mesh raised one by half in one metal, and made a large imaginary one real in another."], "caution": "Some of these results are doubtful; see the notes after them.", "structure": {"cell": {"a": 3.12, "c": 17.9}, "sites": [["Mg", "6c", 0, 0, 0.0927], ["B", "6c", 0, 0, 0.3331]], "relaxed_in": "r²SCAN+rVV10", "starting_structure": "a calculated one from the Alexandria database"}, "values": {"highest_mode_slope_cm-1_per_GPa": 3.8, "highest_mode_gruneisen_parameter": 0.56, "least_gruneisen_parameter_of_modes_from_50_cm-1": 0.56, "modes": [{"frequency_cm-1": 204, "symmetry": "Eg", "allowed_in": "Raman", "gruneisen_parameter": 1.32, "slope_cm-1_per_GPa": 2.9, "kinetic_energy_and_motion": "Mg 100%"}, {"frequency_cm-1": 313, "symmetry": "A1g", "allowed_in": "Raman", "gruneisen_parameter": 1.77, "slope_cm-1_per_GPa": 5.9, "kinetic_energy_and_motion": "Mg 100%"}, {"frequency_cm-1": 341, "symmetry": "Eu", "allowed_in": "infrared", "gruneisen_parameter": 0.99, "slope_cm-1_per_GPa": 3.6, "kinetic_energy_and_motion": "B 69%, Mg 31%"}, {"frequency_cm-1": 394, "symmetry": "A2u", "allowed_in": "infrared", "gruneisen_parameter": 1.27, "slope_cm-1_per_GPa": 5.4, "kinetic_energy_and_motion": "B 69%, Mg 31%"}, {"frequency_cm-1": 530, "symmetry": "Eg", "allowed_in": "Raman", "gruneisen_parameter": 1.54, "slope_cm-1_per_GPa": 8.8, "kinetic_energy_and_motion": "B 100%; stretches B–B"}, {"frequency_cm-1": 637, "symmetry": "A1g", "allowed_in": "Raman", "gruneisen_parameter": 0.56, "slope_cm-1_per_GPa": 3.8, "kinetic_energy_and_motion": "B 100%"}], "bulk_modulus_GPa": 94, "percent_change_of_axes_for_1_percent_of_volume": {"a": 0.27, "c": 0.46}}, "ground_state": {"method": "r²SCAN+rVV10", "program": "dft", "energy_above_hull_meV_per_atom": 14, "magnetic_order": "none"}, "notes_on_the_results": {"notes": ["In frozen waves, with the same functional and other k-points, the mode nearest to the one at 530 cm⁻¹ lies at 558, so that frequency is doubtful.", "If it's really a metal, free electrons largely hide the infrared lines.", "A separate calculation of its harmonic spectrum, by frozen waves, found no imaginary mode at its own wavevectors."]}, "run_times": {"this_property": ["r²SCAN+rVV10 relaxation in a fixed cell, 5 runs (4 atoms, 4,624 k-points): from 7 s (1 step) to 14 s (3 steps) on 16 vCPUs (Intel Xeon), summing to 49 s.", "r²SCAN+rVV10 finite-difference Γ-point phonons with their ground state, 3 runs (4 atoms, 4,624 k-points): 73 s to 1.7 min each on 16 vCPUs (Intel Xeon), summing to 4.3 min.", "Together these used 82 vCPU-minutes."]}}